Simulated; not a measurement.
{"material": "amorphous Mo₅₁W₄₉", "nominal_atomic_percent": {"Mo": 51.0, "W": 49.0}, "how_its_cells_were_made": "The learned potential PET-MAD-S 1.6 cooled 6 melts of about 100 atoms (starting temperature 2600 to 3000 K) at 21 to 210 K/ps, with its pressure corrected to DFT's, to 45% of their starting temperature, and then to 300 K in a few ps. VASP, in r²SCAN at one k-point, without spin, then relaxed each glass's atoms and volume at 0 K. So fast a quench leaves more disorder than a real glass has, and the composition may really crystallise or unmix.", "cell": "Number 1 of 5. One cell's values scatter about the glass's.", "atoms_in_the_cell": {"Mo": 51, "W": 49}, "structure": {"method": "A learned potential's quench, relaxed in r²SCAN by VASP.", "cubic_cell_side_angstrom": 11.773, "positions_angstrom": {"Mo": [[1.31, 3.0, 11.22], [6.44, 2.46, 8.26], [1.39, 6.18, 3.28], [10.35, 6.84, 4.47], [2.44, 10.39, 3.22], [2.77, 8.01, 11.22], [4.93, 7.84, 6.47], [7.26, 6.85, 4.94], [0.01, 8.72, 6.37], [10.38, 1.94, 11.07], [1.11, 6.26, 5.83], [8.92, 5.01, 5.53], [10.76, 6.77, 1.86], [11.31, 4.43, 3.74], [9.04, 0.34, 1.9], [10.98, 11.39, 4.06], [5.58, 4.98, 9.79], [8.71, 5.66, 0.43], [10.69, 8.8, 8.91], [0.9, 8.44, 1.28], [6.95, 7.34, 11.38], [1.37, 10.98, 5.66], [8.01, 7.91, 2.32], [3.08, 10.42, 0.57], [0.34, 8.76, 3.81], [5.41, 9.13, 10.53], [8.98, 7.81, 6.96], [5.76, 11.59, 10.18], [8.13, 3.79, 10.46], [9.88, 10.45, 6.81], [8.59, 4.94, 2.9], [9.16, 9.14, 4.6], [2.69, 8.28, 4.94], [3.33, 7.73, 2.37], [3.12, 1.1, 4.75], [5.63, 0.89, 0.99], [11.05, 3.67, 6.47], [1.04, 4.65, 8.39], [2.71, 5.39, 10.19], [6.04, 6.4, 2.43], [2.15, 3.95, 4.95], [4.56, 6.3, 0.1], [1.84, 2.0, 6.88], [5.92, 5.1, 7.12], [8.36, 4.74, 8.03], [7.15, 9.69, 6.11], [1.48, 7.54, 8.67], [6.84, 7.42, 8.28], [3.12, 10.33, 9.6], [3.8, 0.46, 7.6], [4.75, 11.51, 2.98]], "W": [[9.3, 2.27, 8.52], [10.31, 11.6, 9.08], [7.16, 1.99, 3.29], [4.26, 7.38, 8.94], [4.31, 10.5, 5.48], [8.96, 6.62, 9.64], [11.41, 1.8, 1.76], [3.36, 5.36, 7.33], [1.02, 11.26, 8.25], [0.9, 0.33, 11.02], [3.88, 4.97, 2.52], [5.36, 9.11, 1.36], [7.89, 2.66, 6.07], [10.87, 6.27, 7.65], [8.07, 0.78, 10.67], [9.95, 9.55, 2.12], [2.56, 1.05, 1.54], [10.64, 4.38, 9.77], [5.86, 2.48, 10.76], [3.37, 1.14, 10.55], [10.69, 1.16, 6.55], [1.75, 3.41, 2.27], [0.35, 2.08, 8.92], [9.64, 8.24, 11.56], [9.72, 2.37, 3.98], [8.52, 0.13, 4.95], [6.02, 0.73, 5.65], [3.74, 3.44, 0.28], [8.49, 2.69, 1.05], [5.53, 8.63, 3.96], [8.13, 9.58, 9.42], [7.58, 10.17, 0.35], [3.58, 3.18, 8.86], [7.2, 10.59, 3.07], [10.98, 4.32, 0.95], [2.79, 9.28, 7.31], [4.19, 6.02, 4.79], [4.49, 2.51, 3.07], [5.5, 10.08, 7.96], [0.4, 11.06, 1.69], [11.73, 6.65, 10.75], [10.18, 10.85, 11.52], [4.57, 3.06, 6.14], [0.61, 9.51, 10.71], [7.69, 0.14, 7.84], [6.27, 4.25, 4.32], [0.6, 1.77, 4.33], [6.2, 3.97, 1.3], [1.74, 5.72, 0.78]]}}, "density": {"method": "The volume that VASP's r²SCAN gave after the learned potential's quench.", "known_error": "Against 31 measured amorphous metals it was 3% high on average, and its root-mean-square error in a change was 9%.", "g_per_cm3": 14.1}, "resistivity": {"method": "Calculated by the Kubo–Greenwood formula, in r²SCAN without spin, by our plane-wave PAW DFT code, at 500 eV on a shifted 3×3×3 mesh. The formula's delta function is broadened to a half-width of 0.1 eV at 1/e of its height. The conductivity is averaged over the axes. The structure is VASP's relaxed one, with no thermal motion, so the temperature enters only by the Fermi function. Spin–orbit coupling, localisation beyond the cell, and a real sample's impurities, voids and surfaces are left out.", "known_error": "It narrowly missed our bar on 93 measured amorphous metals with under 40% of Mn, Fe and Co. It was about 10% low on average, and the root-mean-square error of the logarithm was 26% (32% among films), against 53% for one constant. By a split made afterwards, the 71 that are based on transition metals give 21% against 28%, with 83% of clearly different pairs in the right order, where our bar is 85%. All ten that measure over 300 µΩ cm came out at 0.4 to 0.7 of that. Only one of the 93 held nitrogen, and none was a boride or phosphide of an early transition metal.", "cautions": ["Some of these results are doubtful; see the notes after them."], "at_300_k_microohm_cm": 128.0, "at_other_broadenings_microohm_cm": {"0.05 eV": 148.0, "0.2 eV": 118.0, "0.4 eV": 113.0}, "notes_on_the_results": {"cautions": ["In this cell, the program found no broadening at which the conductivity is level at 300 K.", "Among the checked alloys that were calculated at 100 to 200 µΩ cm, one constant did as well as this method (22%), so a small difference from another such alloy may not be real."]}}, "density_of_states": {"method": "Our sums over the same levels, in r²SCAN without spin, by our plane-wave PAW DFT code, each broadened by exp(−x²/s²) with s = 0.15 eV, and counting both spins.", "known_error": "It wasn't checked against measurements. A measured Sommerfeld coefficient is larger than the bare one, by the electrons' coupling to vibrations and spins.", "at_the_fermi_level_per_ev_and_atom": 0.76}, "run_times": ["r²SCAN ground state and Kubo–Greenwood sums in our DFT code (100 atoms): 299 s on 16 vCPUs (AMD EPYC)."]}